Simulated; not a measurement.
{"formula": "SnSe", "space_group": "Pnma", "property": "lattice thermal conductivity", "of": {"temperature_K": 300}, "method": {"name": "the phonons' Boltzmann equation with three-phonon, four-phonon and isotope scattering, and wave-like tunnelling between branches, on forces from r²SCAN+rVV10", "program": "The DFT code, phono3py 4.13 and FourPhonon 1.3, with our own scripts for the force constants", "known_error": "In our test of r²SCAN+rVV10 near 300 K on 14 crystals of layers or chains, and none of molecules, it was typically a factor of 1.4 from the measured value, and mostly too high."}, "notes": ["The conductivity is a mean over directions, for the perfect lattice as it is at 0 K, whether or not that survives to this temperature.", "The force constants were fitted to the forces in 140 randomly displaced supercells, with Born charges found by perturbation theory with r²SCAN.", "Across weak bonds the value is the least sure: in three layered crystals, other random supercells moved it by 11 to 24%, and the ratio of the best direction to the worst by up to 37%.", "The strongest bonds set the cubic forces' share, which says little of a loosely held atom.", "The carriers' medians are weighted by the heat that each mode carries, and that of the free path needn't be the product of the other two. These medians follow whichever modes still carry the heat, so more scattering can raise them.", "The carriers' speed along a direction is only its part that way, and the figures that name no direction are of the mean.", "Branches are counted from the lowest at each wavevector.", "The phonons' mesh has 1,275 wavevectors, and a listed mode's share of the heat is that of all its equivalent wavevectors together. The modes nearest Γ also stand for the longer waves that the mesh misses, so their shares, and those of the lowest frequencies, depend on the mesh. The four-phonon rates are sampled at random, so the lifetime and share of a mode that is scattered mostly that way can be far off.", "Tunnelling between branches is in the conductivity, and is left out of the shares of the heat and of the medians. Tunnelling isn't calculated again for any figure in grains, with one isotope or without four-phonon scattering.", "The grains' walls are taken to scatter every phonon.", "Wavevectors q are in the reciprocal axes of the conventional cell.", "The values leave out spin–orbit coupling."], "caution": "The crystal's structure or ground state is in some doubt; see the notes after the results.", "structure": {"cell": {"a": 11.528, "b": 4.121, "c": 4.576}, "sites": [["Sn", "4c", 0.1179, 0.25, 0.1161], ["Se", "4c", 0.3536, 0.25, 0.0145]], "relaxed_in": "r²SCAN+rVV10", "starting_structure": "a calculated one from the Materials Project"}, "values": {"conductivity_W_per_m_K": 1.7, "conductivity_by_axis_W_per_m_K": {"a": 0.93, "b": 2.9, "c": 1.4}, "isotopically_pure_conductivity_W_per_m_K": 1.8, "conductivity_in_100_nm_grains_W_per_m_K": 1.4, "lattice_thermal_diffusivity_mm2_per_s": 1.2, "isochoric_heat_capacity_MJ_per_m3_K": 1.48, "heat_carriers": {"median_free_path_nm": 13, "median_speed_km_per_s": 1.4, "median_lifetime_ps": 9.1, "percent_of_heat_capacity_that_carries_half_the_heat": 2.7}, "heat_carriers_along_the_best_direction": {"median_speed_km_per_s": 1.2, "median_lifetime_ps": 8.9, "percent_of_heat_capacity_that_carries_half_the_heat": 2.2}, "heat_carriers_along_the_worst_direction": {"median_speed_km_per_s": 1.0, "median_lifetime_ps": 12, "percent_of_heat_capacity_that_carries_half_the_heat": 0.51}, "frequency_below_which_heat_is_carried_cm-1": {"50%": 39, "90%": 132}, "percent_of_heat_by_frequency_cm-1": {"0 to 20": 22, "20 to 40": 30, "40 to 60": 21, "60 to 80": 13, "80 to 100": 3, "100 to 120": 0, "120 to 140": 2, "140 to 160": 5, "over 160": 3}, "percent_of_heat_by_branch": {"1": 21, "2": 17, "3": 16, "4": 5, "5": 7, "6": 7, "7 to 24": 27}, "modes_that_carry_the_most_heat": [{"branch": 3, "at": "q = (0, 1/17, 0)", "equivalent_wavevectors": 2, "frequency_cm-1": 17, "speed_km_per_s": 3.5, "lifetime_ps": 76, "percent_of_heat": 2.8}, {"branch": 3, "at": "q = (0, 0, 1/15)", "equivalent_wavevectors": 2, "frequency_cm-1": 12, "speed_km_per_s": 2.5, "lifetime_ps": 82, "percent_of_heat": 1.6}, {"branch": 3, "at": "q = (1/5, 1/17, 1/15)", "equivalent_wavevectors": 8, "frequency_cm-1": 28, "speed_km_per_s": 3.0, "lifetime_ps": 16, "percent_of_heat": 1.5}, {"branch": 2, "at": "q = (0, 1/17, 0)", "equivalent_wavevectors": 2, "frequency_cm-1": 11, "speed_km_per_s": 2.3, "lifetime_ps": 86, "percent_of_heat": 1.4}, {"branch": 3, "at": "q = (0, 1/17, 1/15)", "equivalent_wavevectors": 4, "frequency_cm-1": 25, "speed_km_per_s": 3.5, "lifetime_ps": 21, "percent_of_heat": 1.4}, {"branch": 1, "at": "q = (0, 0, 1/15)", "equivalent_wavevectors": 2, "frequency_cm-1": 9, "speed_km_per_s": 1.8, "lifetime_ps": 110, "percent_of_heat": 1.2}, {"branch": 3, "at": "q = (1/5, 0, 0)", "equivalent_wavevectors": 2, "frequency_cm-1": 17, "speed_km_per_s": 2.8, "lifetime_ps": 35, "percent_of_heat": 1.1}, {"branch": 1, "at": "q = (1/5, 1/17, 1/15)", "equivalent_wavevectors": 8, "frequency_cm-1": 12, "speed_km_per_s": 1.7, "lifetime_ps": 34, "percent_of_heat": 1.1}], "heat_capacity_weighted_anharmonic_linewidth_percent_of_frequency": 1.8, "cubic_forces_at_classical_thermal_displacements_percent_of_harmonic": 22, "four_phonon_percent_of_heat_carrying_phonons_scattering": 16, "tunnelling_percent_of_conductivity": 4}, "measured": ["Measured: thermal conductivity 1 W/(m K) (polycrystal, 95% dense, 295 K, laser flash).", "Measured: thermal conductivity 0.02 W/(cm K) (orthorhombic distorted rock salt, 300 K).", "Measured: thermal conductivity 1.9 W/(m K) (single crystal, along c, 300 K, total).", "Measured: thermal conductivity 0.74 W/(m K) (polycrystal, 95% dense, 300 K, less the electrons' part, laser flash).", "Measured: thermal conductivity 1.7 W/(m K) (along c, 300 K, PPMS thermal transport option and laser flash).", "Measured: thermal conductivity 0.02 W/(cm K), or 2 W/(m K) (orthorhombic distorted rock salt, 300 K)."], "ground_state": {"method": "r²SCAN+rVV10", "program": "dft", "energy_above_hull_meV_per_atom": 0, "magnetic_order": "none"}, "notes_on_the_results": {"notes": ["The conductivity would be 22% higher without four-phonon scattering, and 3% lower in the relaxation-time approximation.", "Our own correction for the longest sound waves, which phono3py's mesh samples poorly, gives 8% of the conductivity.", "A separate calculation of its harmonic spectrum, by frozen waves, found no imaginary mode at its own wavevectors.", "The remaining notes are on the crystal's structure and ground state.", "At its size, the gap in r²SCAN+rVV10 is typically 20 to 40% too narrow, by our tests, and can be under half the real one."]}, "run_times": {"this_property": ["Drawing of randomly displaced supercells: 1 s on 4 vCPUs (Intel Xeon).", "r²SCAN+rVV10 single point, 144 runs: from 12 s (24 atoms, 12 k-points) to 2.4 min (40 atoms, 8 k-points) on 16 vCPUs, summing to 84 min.", "r²SCAN DFPT permittivity and Born charges with their ground state (8 atoms, 100 k-points, 1,008-point k-mesh for the field's response in a reduced basis): 3.1 min on 16 vCPUs (Intel Xeon).", "phono3py and FourPhonon, phonon Boltzmann transport with three-phonon scattering and randomly sampled four-phonon processes, after a fit of force constants to given forces (8 atoms, 1,275 three-phonon q-points): 3.5 min on 16 vCPUs (AMD EPYC).", "Together these used 24 vCPU-hours."]}}